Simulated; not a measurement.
{"formula": "Ca2PdSnO6", "space_group": "P2_1/c", "property": "effective masses", "method": {"name": "r²SCAN without spin–orbit coupling or phonons, as the bare bands' conductivity masses, averaged over each edge's carriers at 300 K", "program": "The DFT code and BoltzTraP2 26.3.1"}, "notes": ["A carrier's mass is the harmonic mean over directions.", "The distance to the next band is the least at one k-point, among the states within 0.1 eV of the edge.", "Spin–orbit coupling on its heavy atoms can change the masses markedly.", "Coordinates of k are in the reciprocal axes of the conventional cell.", "The remaining notes are on the crystal's structure and ground state.", "The gap of an oxide of Zn, Cd, In or tetravalent Sn in r²SCAN is often half the real one."], "caution": "Some of these results are doubtful; see the notes after them.", "structure": {"cell": {"a": 5.449, "b": 5.621, "c": 9.441, "beta": 124.65}, "sites": [["Ca", "4e", 0.2328, 0.0581, 0.749], ["Pd", "2a", 0, 0, 0], ["Sn", "2d", 0.5, 0, 0.5], ["O", "4e", 0.1408, 0.2035, 0.4462], ["O", "4e", 0.2443, 0.7001, 0.4455], ["O", "4e", 0.3508, 0.0365, 0.2466]], "relaxed_in": "r²SCAN", "starting_structure": "a calculated one from the Alexandria database"}, "values": {"electron_mass_mₑ": 1.9, "electron_masses_by_direction_mₑ": {"along b": 1.6, "at 26° from [101]": 2.0, "at 9° from [10−1]": 2.4}, "electron_density_of_states_mass_mₑ": 4.1, "effective_density_of_conduction_states_at_300_K_per_cm3": 2.1e+20, "conduction_bottom_at": "zone-boundary point k = (0.5, 0.5, −0.5)", "distance_to_the_next_conduction_band_eV": 0.0, "hole_mass_mₑ": 2.3, "hole_masses_by_direction_mₑ": {"at 6° from the normal to the ab plane": 3.0, "across that direction": 2.1}, "hole_density_of_states_mass_mₑ": 4.2, "effective_density_of_valence_states_at_300_K_per_cm3": 2.2e+20, "valence_top_at": "zone-boundary point k = (0.5, 0.5, −0.5)", "distance_to_the_next_valence_band_eV": 0.0}, "ground_state": {"method": "r²SCAN", "program": "dft", "energy_above_hull_meV_per_atom": 35, "magnetic_order": "none"}, "notes_on_the_results": {"notes": ["Two bands meet at the conduction bottom, to within 5 meV.", "Two bands meet at the valence top, to within 5 meV.", "The gap of these bands, 1.35 eV, is well under HSE06's with spin–orbit coupling, 2.47, so their edges may be other states than the real ones, or have other shapes."], "on_the_method": {"known_error": "These bands' gap is far from HSE06's, which our tests don't cover, and a light band's mass can then be off by a factor of two or more."}}, "run_times": {"this_property": ["r²SCAN single point with band energies, 5 runs (20 atoms, 36 k-points): from 10 s (bands at 74 k-points) to 21 s (bands at 320 k-points) on 16 vCPUs (AMD EPYC), summing to 81 s.", "BoltzTraP2, band interpolation and Boltzmann transport (20 atoms, 6 bands, 517 irreducible k-points): 6 s on 4 vCPUs (AMD EPYC).", "Together these used 22 vCPU-minutes."]}}